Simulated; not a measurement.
{"material": "PtBi₂ on diamond(001)", "family": "contacts to diamond", "design": {"semiconductor": "diamond", "face": "(001)", "contact": "PtBi2", "termination": null}, "name": "PtBi₂ on diamond(001)", "semiconductor": "diamond", "semiconductor_face": "(001)", "contact": "PtBi2", "contact_structure": "relaxed from COD 9012345", "contact_space_group": "Pa-3", "spin": "none, so any magnetic order is left out", "terminating_element": null, "segregated_element": null, "method": "Periodic cells of alternating semiconductor and contact, each with two interfaces and its own orientation of the contact, which takes the strain. The learned potential PET-MAD chose each cell's endings and arrangement. Our DFT code then relaxed all but the semiconductor's middle in r²SCAN (PAW, 480 eV). A barrier joins r²SCAN's Fermi level to the bulk's HSE06 band edges through the electrostatic potential in that middle, with spin–orbit coupling in the valence edge. It and the interface energy are means of the cell's two interfaces. The interface energy is against the bulk semiconductor and the strained contact, whose strain energy is the learned potential's, at the chemical potentials given, which are in the middle of any range that is left free, and against the pure element for any added atoms. That with no reservoir has each cell at the potentials that favour it least, of those that the two crystals allow. A relaxation has settled once its forces are under 0.12 eV/Å and the next step promises under 0.03 eV, or once they are under 0.35 eV/Å and two steps have gained under 0.03 eV.", "check_against_measurements": {"summary": "This method failed its comparison with measurements on such contacts. Against published hole barriers of 38 contacts on bare or terminated diamond, it was 0.62 eV off (root mean square), and 0.31 eV too high on average. The difference between two contacts or terminations was 0.66 eV off, which ties with the 0.67 eV of predicting none. Compounds and interface energies are unchecked. That comparison came before terminated faces were made to keep their order, and a rerun of most of those cases was no better. The calculated gap is 5.30 eV, against a measured 5.47 (as quoted by Baumann and Nemanich, Journal of Applied Physics 83, 2072, 1998). So these values are this method's, and aren't known to be a real contact's.", "properties": {}}, "notes": ["with one cell, the barrier is that of the arrangement found, and another search could give a different one", "every interface is clean and at 0 K; the search lets the outer 3 to 4 Å of each crystal mix, which for a reactive metal can take up most or all of the contact, as that may be only 11 Å thick", "the search is short and can miss the lowest arrangement, and the barriers have no image lowering or band bending", "the k-mesh is shifted to leave out the zone's centre, so states at a band's very edge aren't sampled; a negative barrier means that the Fermi level lies in the band, and its size is rough", "VASP supplied the band edges' small steps from the k-mesh to the true extrema, and the spin–orbit shift"], "caution": "Some of these results are doubtful; see the notes after them.", "electron_barrier_eV": 4.25, "hole_barrier_eV": 1.04, "hse06_band_gap_eV": 5.3, "interface_energy_J_per_m2": 4.71, "interface_energy_with_no_reservoir_J_per_m2": 4.77, "values_are": "means over the cells", "cells_without_a_result": 0, "barrier_standard_error_eV": 0.14, "barrier_standard_error_is": "from the 0.14 eV by which such a contact's cells usually scatter", "chemical_potentials_against_the_elements_eV": {"C": 0.0, "Pt": -0.4, "Bi": -0.2}, "cells": [{"contact_face": "(100)", "contact_strains_percent": [5.2, 5.2], "area_angstrom2": 50.7, "formula": "C160Bi22Pt10", "electron_barrier_eV": 4.25, "hole_barrier_eV": 1.04, "interface_energy_J_per_m2": 4.71, "rough_electron_barriers_at_the_semiconductors_upper_and_lower_faces_from_the_field_in_its_middle_eV": [4.19, 4.32], "k_mesh": [4, 4, 1], "largest_force_eV_per_angstrom": 0.163, "relaxation_settled": false, "thickest_mixed_layer_angstrom": 0.0, "contact_atoms": 32, "contact_atoms_over_3.6_angstrom_from_the_semiconductors": 23, "structure_from_the_learned_potential": {"lattice_angstrom": [[5.035, 5.035, 0.0], [-5.035, 5.035, 0.0], [0.515, 1.807, 35.892]], "species": ["Bi", "Bi", "Bi", "Bi", "Bi", "Pt", "Pt", "Bi", "C", "C", "C", "C", "C", "C", "C", "C", "C", "C", "C", "C", "C", "C", "C", "C", "C", "C", "C", "C", "C", "C", "C", "C", "C", "C", "C", "C", "C", "C", "C", "C", "C", "C", "C", "C", "C", "C", "C", "C", "C", "C", "C", "C", "C", "C", "C", "C", "C", "C", "C", "C", "C", "C", "C", "C", "C", "C", "C", "C", "C", "C", "C", "C", "C", "C", "C", "C", "C", "C", "C", "C", "C", "C", "C", "C", "C", "C", "C", "C", "C", "C", "C", "C", "C", "C", "C", "C", "C", "C", "C", "C", "C", "C", "C", "C", "C", "C", "C", "C", "C", "C", "C", "C", "C", "C", "C", "C", "C", "C", "C", "C", "C", "C", "C", "C", "C", "C", "C", "C", "C", "C", "C", "C", "C", "C", "C", "C", "C", "C", "C", "C", "C", "C", "C", "C", "C", "C", "C", "C", "C", "C", "C", "C", "C", "C", "C", "C", "C", "C", "C", "C", "C", "C", "C", "C", "C", "C", "C", "C", "Bi", "Bi", "Bi", "Pt", "Bi", "Bi", "Bi", "Bi", "Pt", "Pt", "Pt", "Bi", "Bi", "Bi", "Bi", "Bi", "Pt", "Pt", "Bi", "Bi", "Bi", "Bi", "Pt", "Pt"], "cartesian_positions_angstrom": [[2.094, 5.162, -13.569], [-1.49, 6.369, -13.532], [-0.045, 1.786, -12.192], [-3.389, 3.682, -11.182], [-1.338, 8.703, -11.032], [-2.56, 6.296, -10.84], [2.576, 6.154, -10.826], [0.073, 4.357, -10.57], [-3.263, 3.777, -8.851], [-3.271, 6.299, -8.8], [3.269, 3.776, -8.801], [-1.654, 3.79, -8.794], [3.27, 6.292, -8.789], [1.661, 3.785, -8.778], [1.77, 6.284, -8.779], [-1.77, 6.297, -8.781], [-3.678, 5.028, -8.061], [1.365, 7.562, -8.056], [-1.363, 7.563, -8.034], [3.679, 5.027, -8.036], [1.335, 2.523, -8.023], [-1.331, 2.526, -8.031], [-1.345, 5.04, -8.004], [1.352, 5.035, -7.988], [0.001, 10.066, -7.233], [0.002, 7.558, -7.234], [0.003, 2.508, -7.21], [0.003, 5.046, -7.196], [-2.511, 2.526, -7.021], [-2.523, 5.033, -7.018], [2.508, 2.521, -7.011], [2.522, 5.034, -7.002], [0.001, 8.812, -6.299], [0.002, 1.256, -6.286], [-0.0, 6.301, -6.284], [-0.0, 3.776, -6.279], [2.519, 6.299, -6.173], [-2.52, 6.293, -6.173], [-2.521, 3.779, -6.172], [2.521, 3.776, -6.164], [-1.244, 1.261, -5.338], [-1.244, 6.296, -5.334], [1.245, 1.258, -5.336], [-1.244, 3.775, -5.338], [-1.24, 8.812, -5.337], [1.241, 8.812, -5.34], [1.244, 3.776, -5.334], [1.244, 6.299, -5.335], [-3.792, 5.035, -4.45], [-1.244, 5.033, -4.449], [1.244, 7.555, -4.449], [-1.243, 2.52, -4.447], [-1.244, 7.555, -4.449], [3.792, 5.038, -4.45], [1.243, 2.519, -4.448], [1.244, 5.035, -4.448], [0.0, 0.0, -3.561], [0.0, 2.518, -3.561], [-2.518, 2.518, -3.561], [-2.518, 5.036, -3.561], [2.518, 2.518, -3.561], [2.518, 5.036, -3.561], [0.0, 5.036, -3.561], [0.0, 7.553, -3.561], [0.0, 1.259, -2.67], [0.0, 3.777, -2.67], [-2.518, 3.777, -2.67], [-2.518, 6.294, -2.67], [2.518, 3.777, -2.67], [2.518, 6.294, -2.67], [0.0, 6.294, -2.67], [0.0, 8.812, -2.67], [-3.777, 3.777, -1.78], [1.259, 1.259, -1.78], [-1.259, 1.259, -1.78], [-1.259, 3.777, -1.78], [-1.259, 6.294, -1.78], [3.777, 3.777, -1.78], [1.259, 3.777, -1.78], [1.259, 6.294, -1.78], [-3.777, 5.036, -0.89], [1.259, 2.518, -0.89], [-1.259, 2.518, -0.89], [-1.259, 5.036, -0.89], [-1.259, 7.553, -0.89], [3.777, 5.036, -0.89], [1.259, 5.036, -0.89], [1.259, 7.553, -0.89], [-2.518, 2.518, 0.0], [-2.518, 5.036, 0.0], [0.0, 0.0, 0.0], [0.0, 2.518, 0.0], [0.0, 5.036, 0.0], [0.0, 7.553, 0.0], [2.518, 2.518, 0.0], [2.518, 5.036, 0.0], [-2.518, 3.777, 0.89], [-2.518, 6.294, 0.89], [0.0, 1.259, 0.89], [0.0, 3.777, 0.89], [0.0, 6.294, 0.89], [0.0, 8.812, 0.89], [2.518, 3.777, 0.89], [2.518, 6.294, 0.89], [-1.259, 1.259, 1.78], [-1.259, 3.777, 1.78], [-3.777, 3.777, 1.78], [1.259, 1.259, 1.78], [1.259, 3.777, 1.78], [1.259, 6.294, 1.78], [-1.259, 6.294, 1.78], [3.777, 3.777, 1.78], [-1.259, 2.518, 2.67], [-1.259, 5.036, 2.67], [-3.777, 5.036, 2.67], [1.259, 2.518, 2.67], [1.259, 5.036, 2.67], [1.259, 7.553, 2.67], [-1.259, 7.553, 2.67], [3.777, 5.036, 2.67], [0.0, 0.0, 3.561], [0.0, 2.518, 3.561], [-2.518, 2.518, 3.561], [-2.518, 5.036, 3.561], [2.518, 2.518, 3.561], [2.518, 5.036, 3.561], [0.0, 5.036, 3.561], [0.0, 7.553, 3.561], [-0.012, 1.264, 4.444], [2.519, 3.779, 4.446], [-0.006, 3.775, 4.453], [-2.502, 3.775, 4.453], [-0.011, 8.81, 4.449], [-2.5, 6.296, 4.445], [-0.017, 6.291, 4.451], [2.527, 6.292, 4.449], [-3.772, 6.305, 5.271], [-3.776, 3.774, 5.283], [1.259, 3.773, 5.288], [1.253, 6.292, 5.286], [-1.258, 1.259, 5.393], [3.774, 3.77, 5.39], [-1.255, 6.293, 5.402], [-1.254, 3.776, 5.405], [1.283, 2.512, 6.128], [-3.784, 5.055, 6.106], [1.245, 5.03, 6.133], [1.251, 7.548, 6.128], [3.773, 5.038, 6.313], [-1.247, 7.54, 6.335], [-1.265, 2.52, 6.334], [-1.266, 5.035, 6.341], [0.115, 2.533, 7.099], [-2.644, 5.043, 7.111], [2.453, 2.504, 7.15], [-4.953, 5.072, 7.139], [2.421, 5.026, 7.096], [0.1, 7.55, 7.159], [2.422, 7.542, 7.176], [0.089, 5.026, 7.192], [2.024, 6.265, 7.888], [0.522, 6.296, 7.966], [-2.997, 6.272, 7.926], [0.475, 1.305, 7.904], [2.093, 3.769, 7.91], [0.488, 8.834, 7.856], [-3.059, 3.794, 7.88], [0.499, 3.754, 7.954], [-1.627, 9.351, 9.765], [-0.182, 2.661, 9.96], [-2.627, 5.273, 10.081], [2.17, 2.648, 11.488], [4.117, 7.362, 13.389], [0.069, 6.576, 10.332], [1.488, 4.842, 13.125], [-2.453, 6.362, 13.972], [-0.098, 5.757, 15.351], [0.872, 3.057, 15.32], [2.844, 8.917, 15.262], [-0.412, 9.02, 12.88], [2.46, 6.292, 16.355], [-0.023, 8.453, 15.882], [-0.14, 4.175, 17.673], [-3.303, 6.14, 17.229], [2.923, 3.388, 18.262], [-2.513, 2.998, 18.527], [0.086, 6.97, 19.167], [4.157, 5.732, 19.13], [1.425, 3.211, 20.658], [-2.436, 4.608, 20.852], [0.146, 5.639, 21.605], [0.146, 0.747, 21.646]]}, "structure_relaxed_in_r2scan": {"lattice_angstrom": [[5.035, 5.035, 0.0], [-5.035, 5.035, 0.0], [0.174, 1.72, 36.229]], "species": ["Bi", "Bi", "Bi", "Bi", "Bi", "Pt", "Pt", "Bi", "C", "C", "C", "C", "C", "C", "C", "C", "C", "C", "C", "C", "C", "C", "C", "C", "C", "C", "C", "C", "C", "C", "C", "C", "C", "C", "C", "C", "C", "C", "C", "C", "C", "C", "C", "C", "C", "C", "C", "C", "C", "C", "C", "C", "C", "C", "C", "C", "C", "C", "C", "C", "C", "C", "C", "C", "C", "C", "C", "C", "C", "C", "C", "C", "C", "C", "C", "C", "C", "C", "C", "C", "C", "C", "C", "C", "C", "C", "C", "C", "C", "C", "C", "C", "C", "C", "C", "C", "C", "C", "C", "C", "C", "C", "C", "C", "C", "C", "C", "C", "C", "C", "C", "C", "C", "C", "C", "C", "C", "C", "C", "C", "C", "C", "C", "C", "C", "C", "C", "C", "C", "C", "C", "C", "C", "C", "C", "C", "C", "C", "C", "C", "C", "C", "C", "C", "C", "C", "C", "C", "C", "C", "C", "C", "C", "C", "C", "C", "C", "C", "C", "C", "C", "C", "C", "C", "C", "C", "C", "C", "Bi", "Bi", "Bi", "Pt", "Bi", "Bi", "Bi", "Bi", "Pt", "Pt", "Pt", "Bi", "Bi", "Bi", "Bi", "Bi", "Pt", "Pt", "Bi", "Bi", "Bi", "Bi", "Pt", "Pt"], "cartesian_positions_angstrom": [[2.012, 4.906, -13.728], [-1.583, 6.199, -13.635], [-0.101, 1.867, -12.18], [-3.472, 3.687, -11.134], [-1.4, 8.699, -11.045], [-2.612, 6.285, -10.874], [2.566, 6.187, -10.852], [0.059, 4.313, -10.522], [-3.28, 3.773, -8.86], [-3.272, 6.294, -8.806], [3.282, 3.774, -8.822], [-1.629, 3.788, -8.801], [3.258, 6.29, -8.799], [1.639, 3.782, -8.789], [1.769, 6.284, -8.779], [-1.781, 6.292, -8.788], [-3.682, 5.02, -8.064], [1.357, 7.564, -8.06], [-1.362, 7.561, -8.046], [3.683, 5.024, -8.05], [1.329, 2.518, -8.025], [-1.329, 2.52, -8.035], [-1.342, 5.036, -8.005], [1.343, 5.032, -7.992], [0.001, 10.064, -7.243], [-0.002, 7.562, -7.24], [-0.0, 2.502, -7.216], [-0.001, 5.049, -7.197], [-2.515, 2.524, -7.03], [-2.524, 5.032, -7.023], [2.509, 2.519, -7.021], [2.522, 5.033, -7.012], [0.002, 8.813, -6.303], [-0.0, 1.252, -6.294], [-0.001, 6.304, -6.29], [-0.001, 3.773, -6.286], [2.522, 6.298, -6.177], [-2.523, 6.294, -6.177], [-2.519, 3.776, -6.175], [2.518, 3.775, -6.169], [-1.243, 1.258, -5.341], [-1.246, 6.298, -5.341], [1.242, 1.255, -5.342], [-1.244, 3.776, -5.341], [-1.242, 8.81, -5.344], [1.244, 8.812, -5.343], [1.243, 3.778, -5.338], [1.245, 6.298, -5.343], [-3.792, 5.035, -4.451], [-1.244, 5.036, -4.452], [1.244, 7.553, -4.452], [-1.243, 2.518, -4.451], [-1.244, 7.554, -4.451], [3.792, 5.034, -4.453], [1.244, 2.517, -4.452], [1.244, 5.037, -4.45], [0.0, 0.0, -3.561], [0.0, 2.518, -3.561], [-2.518, 2.518, -3.561], [-2.518, 5.036, -3.561], [2.518, 2.518, -3.561], [2.518, 5.036, -3.561], [0.0, 5.036, -3.561], [0.0, 7.553, -3.561], [0.0, 1.259, -2.67], [0.0, 3.777, -2.67], [-2.518, 3.777, -2.67], [-2.518, 6.294, -2.67], [2.518, 3.777, -2.67], [2.518, 6.294, -2.67], [0.0, 6.294, -2.67], [0.0, 8.812, -2.67], [-3.777, 3.777, -1.78], [1.259, 1.259, -1.78], [-1.259, 1.259, -1.78], [-1.259, 3.777, -1.78], [-1.259, 6.294, -1.78], [3.777, 3.777, -1.78], [1.259, 3.777, -1.78], [1.259, 6.294, -1.78], [-3.777, 5.036, -0.89], [1.259, 2.518, -0.89], [-1.259, 2.518, -0.89], [-1.259, 5.036, -0.89], [-1.259, 7.553, -0.89], [3.777, 5.036, -0.89], [1.259, 5.036, -0.89], [1.259, 7.553, -0.89], [-2.518, 2.518, 0.0], [-2.518, 5.036, 0.0], [0.0, 0.0, 0.0], [0.0, 2.518, 0.0], [0.0, 5.036, 0.0], [0.0, 7.553, 0.0], [2.518, 2.518, 0.0], [2.518, 5.036, 0.0], [-2.518, 3.777, 0.89], [-2.518, 6.294, 0.89], [0.0, 1.259, 0.89], [0.0, 3.777, 0.89], [0.0, 6.294, 0.89], [0.0, 8.812, 0.89], [2.518, 3.777, 0.89], [2.518, 6.294, 0.89], [-1.259, 1.259, 1.78], [-1.259, 3.777, 1.78], [-3.777, 3.777, 1.78], [1.259, 1.259, 1.78], [1.259, 3.777, 1.78], [1.259, 6.294, 1.78], [-1.259, 6.294, 1.78], [3.777, 3.777, 1.78], [-1.259, 2.518, 2.67], [-1.259, 5.036, 2.67], [-3.777, 5.036, 2.67], [1.259, 2.518, 2.67], [1.259, 5.036, 2.67], [1.259, 7.553, 2.67], [-1.259, 7.553, 2.67], [3.777, 5.036, 2.67], [0.0, 0.0, 3.561], [0.0, 2.518, 3.561], [-2.518, 2.518, 3.561], [-2.518, 5.036, 3.561], [2.518, 2.518, 3.561], [2.518, 5.036, 3.561], [0.0, 5.036, 3.561], [0.0, 7.553, 3.561], [-0.01, 1.262, 4.447], [2.53, 3.78, 4.452], [-0.008, 3.777, 4.454], [-2.506, 3.781, 4.453], [-0.01, 8.81, 4.451], [-2.503, 6.293, 4.449], [-0.012, 6.293, 4.451], [2.525, 6.291, 4.451], [-3.771, 6.303, 5.28], [-3.775, 3.783, 5.292], [1.264, 3.772, 5.292], [1.253, 6.288, 5.288], [-1.256, 1.26, 5.398], [3.783, 3.777, 5.404], [-1.254, 6.295, 5.409], [-1.257, 3.782, 5.406], [1.278, 2.515, 6.132], [-3.78, 5.062, 6.131], [1.246, 5.028, 6.141], [1.263, 7.543, 6.122], [3.778, 5.038, 6.332], [-1.248, 7.551, 6.342], [-1.242, 2.522, 6.327], [-1.264, 5.038, 6.354], [0.124, 2.52, 7.096], [-2.62, 5.05, 7.144], [2.451, 2.517, 7.162], [-4.956, 5.059, 7.172], [2.428, 5.029, 7.11], [0.107, 7.548, 7.139], [2.456, 7.541, 7.163], [0.08, 5.026, 7.195], [2.048, 6.272, 7.876], [0.526, 6.302, 7.944], [-2.975, 6.294, 7.964], [0.454, 1.301, 7.955], [2.083, 3.782, 7.925], [0.54, 8.815, 7.846], [-3.06, 3.78, 7.846], [0.474, 3.748, 7.957], [-1.876, 9.398, 9.878], [-0.368, 2.596, 9.873], [-2.433, 5.679, 10.172], [1.756, 2.782, 11.629], [3.862, 7.826, 13.989], [0.281, 7.039, 10.22], [0.726, 5.123, 12.84], [-3.129, 6.069, 14.028], [-0.664, 5.262, 15.358], [0.801, 2.731, 15.888], [1.899, 8.9, 15.794], [-1.352, 9.359, 13.243], [1.829, 6.185, 16.139], [-1.236, 7.931, 15.99], [-0.537, 4.048, 17.898], [-4.015, 5.57, 17.749], [2.213, 2.937, 18.473], [-3.01, 2.934, 18.569], [-0.404, 6.815, 19.353], [3.247, 5.467, 19.212], [0.923, 2.854, 20.992], [-2.897, 4.277, 21.066], [-0.278, 5.4, 21.748], [-0.384, 0.379, 21.628]]}}], "notes_on_the_results": {"notes": ["the relaxation of cell 1 stopped before it had settled, so those values aren't a fully relaxed interface's", "the search could add or remove atoms at the chemical potentials given, as if from a reservoir, and the interface energy includes what that gained; had the two crystals been their only source, with pure elements left over, the same cells would give 4.77 J/m², or less if those elements reacted in turn"]}, "run_times": ["structure search with the learned potential PET-MAD (192 atoms): 1,540 s on 16 vCPUs (AMD EPYC).", "r²SCAN relaxation in our DFT code (192 atoms): 878 s on 16 vCPUs (AMD EPYC).", "r²SCAN single point in our DFT code (192 atoms): 693 s on 16 vCPUs (Intel Xeon)."]}